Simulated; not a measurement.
{"formula": "Na3Sc3UTe8", "space_group": "R-3m", "property": "Bader charges", "method": {"name": "r²SCAN+rVV10, with Bader's analysis of the density", "program": "our DFT code", "known_error": "In our tests on over 100 crystals, our DFT code's and VASP's mean charges of an element differed by 0.01 e in the median, and by about 0.3 e at most, in perchlorates, where our DFT code's match a calculation with all the electrons."}, "notes": ["Sites are numbered by element in the order of the structure's list, and are given only where an element's atoms differ by 0.05 e or more.", "A Bader charge is not an oxidation state: in a salt it's usually smaller, and in an alloy it also counts how the atoms share the space.", "Our own script averages the atoms' charges, and gives any maximum of the density on a bond between two like atoms of a non-metal or metalloid to those atoms.", "The values leave out spin–orbit coupling.", "The remaining notes are on the crystal's structure and ground state.", "A partly filled 5f shell has several states in r²SCAN, and a calculation can end in one that is up to 0.1 eV per atom above the lowest, with another gap and another ranking of the magnetic orders.", "The ground state's moments on uranium are the spins alone, without the orbital moments that spin–orbit coupling brings. The real moments on uranium, and their order, may be quite different, or they may vanish.", "Spin–orbit coupling, which is left out, splits the 5f bands of uranium, and may change the band gap markedly.", "r²SCAN+rVV10 can choose the wrong magnetic order, or give one to a crystal that really has none."], "caution": "The crystal's structure or ground state is in some doubt; see the notes after the results.", "structure": {"cell": {"a": 8.475, "c": 22.121}, "sites": [["Na", "9d", 0.5, 0, 0.5], ["Sc", "9e", 0.5, 0, 0], ["U", "3a", 0, 0, 0], ["Te", "6c", 0, 0, 0.2588], ["Te", "18h", 0.1593, 0.8407, 0.5899]], "relaxed_in": "r²SCAN+rVV10", "starting_structure": "a calculated one from the Alexandria database"}, "values": {"mean_charges_e": {"Na": 0.85, "Sc": 1.71, "U": 1.77, "Te": -1.18}, "charges_of_unlike_sites_e": {"Te1": -1.29, "Te2": -1.15}, "mean_basin_volumes_Å3": {"Na": 10.0, "Sc": 11.9, "U": 22.5, "Te": 46.2}}, "ground_state": {"method": "r²SCAN+rVV10", "program": "our DFT code", "energy_above_hull_meV_per_atom": 31, "magnetic_order": "antiferromagnetic"}, "notes_on_the_results": {"notes": ["The remaining notes are on the crystal's structure and ground state.", "In its magnetic order, a distortion strains the crystal by up to 0.3%, which is averaged out in the structure that is given.", "In r²SCAN+rVV10, a gap as narrow as this crystal's is often half the real one, or less."]}, "run_times": {"this_property": ["Our DFT code, r²SCAN+rVV10 single point with Bader charges, with its SCF unconverged (30 atoms, 108 k-points, spin-polarised): 18 min on 16 vCPUs (Intel Xeon).", "Our DFT code, r²SCAN+rVV10 single point with Bader charges (30 atoms, 108 k-points, spin-polarised): 22 min on 32 vCPUs (Intel Xeon).", "Together these used 16 vCPU-hours."]}}